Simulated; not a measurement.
{"formula": "BaSrCu2Se2F2", "space_group": "P4mm", "property": "point defect", "of": {"defect": "Ba vacancy"}, "method": {"name": "r²SCAN supercell at one k-point, searched from several starting structures in PBEsol, corrected for its size, and set against HSE06's band edges", "program": "VASP 6.6.1, with our DFT code for the band edges and the permittivity, and pydefect 0.10.1 for the correction"}, "notes": ["Charges from +2 to −2 were calculated, in a supercell of 64 atoms whose images lie 11.7 Å apart. There, at one mean-value k-point, away from Γ, VASP relaxed 13 defect structures with PBEsol, and then, with r²SCAN, the best at each charge that the defect held. A relaxation stops, often at its first step in the second functional, once it is predicted to gain under 4 meV more in the first or 8 meV in the second, and that gain is counted. One that runs out of steps may have up to 50 meV left. The size correction (after Kumagai and Oba) uses a static permittivity of 11.9 to 13.1 by axis.", "At a charge of 0 or above, the vacancy's holes can bond the anions around it in many ways. So further starting structures brought those anions together, or moved one towards the empty site. The most promising new structures, if any, were also relaxed in r²SCAN, and count where it finds them clearly lower. A still lower one isn't ruled out.", "The remaining notes are on the crystal's structure and ground state.", "r²SCAN puts Cu's and Ag's filled d levels too high, so such a compound's gap is typically 0.6 to 1.1 eV too narrow, and can close."], "caution": "Some of these results are doubtful; see the notes after them.", "structure": {"cell": {"a": 4.134, "c": 9.022}, "sites": [["Ba", "1a", 0, 0, 0], ["Sr", "1b", 0.5, 0.5, 0.3323], ["Cu", "2c", 0.5, 0, 0.659], ["Se", "1a", 0, 0, 0.501], ["Se", "1b", 0.5, 0.5, 0.8199], ["F", "2c", 0.5, 0, 0.1803]], "relaxed_in": "r²SCAN", "starting_structure": "a calculated one from the Open Quantum Materials Database"}, "values": {"host_band_gap_eV": 2.53, "stable_charges": [-1, -2], "further_charges_may_be_stable": true, "transition_levels": [{"charges": "-1/-2", "above_valence_band_eV": null, "below_conduction_band_eV": null}], "formation_energy_with_fermi_level_at_valence_band_top_eV": {"-1": null, "-2": 2.17}, "formation_energy_with_fermi_level_in_mid_gap_eV": -0.36, "growth_for_these_energies": {"favours_the_defect": "most", "chemical_potentials_from_elements_at_0_K_eV": {"Ba": -4.45}, "in_equilibrium_with": ["the phases into which the crystal would decompose, in its place", "solid BaCuSeF from the Materials Project", "solid SrCuSeF from the Materials Project", "solid Cu₃Se₂ from the Materials Project", "solid SrF₂ from the Materials Project", "solid BaCuSe₂ (structure by analogy)"]}, "opposite_growth": {"chemical_potentials_from_elements_at_0_K_eV": {"Ba": -4.24}, "in_equilibrium_with": ["the phases into which the crystal would decompose, in its place", "elemental Cu", "solid BaCuSeF from the Materials Project", "solid SrCuSeF from the Materials Project", "solid SrF₂ from the Materials Project", "solid BaSe from the Materials Project"], "adds_to_formation_energy_eV": 0.21}}, "ground_state": {"method": "r²SCAN", "program": "our DFT code", "energy_above_hull_meV_per_atom": 6, "magnetic_order": "none"}, "notes_on_the_results": {"notes": ["Aligned by the mean electrostatic potential, HSE06's valence-band top lies 0.63 eV below r²SCAN's, and its conduction-band bottom 0.09 eV above r²SCAN's, whose gap is 1.80 eV with the supercell's settings. Unless it is said below, a deep level stays put while those edges move, so its depth changes by that edge's shift.", "The level (−1/−2) isn't settled: at a charge of −1, no state was found that holds its hole, but with a calculated band mass of 1.2 free-electron masses that would be bound too tightly for a hydrogen-like model. It isn't known whether the defect can turn positive.", "At a charge of −2, its 4 nearest F (at first 2.63 Å away) move about 0.15 Å outwards.", "These energies put the crystal 6 meV per atom above its competing phases of other formulas, which is within the functional's error, so it is taken as level with them, which narrows the chemical potentials' range or fixes them.", "These further numbers aren't settled. With a calculated band mass of 1.2 free-electron masses, a hydrogen-like model would bind the hole at a charge of −1 by roughly 0.41 eV, though it doesn't hold for so tight an orbit.", "Whether a charge more positive than −1 is stable isn't known, since that turns on an energy that this method can't give.", "These numbers aren't settled, and are only for information. With the Fermi level at the valence-band top, the formation energy came out at 1.82 eV or less at a charge of 0 and 1.92 eV or less at −1. A bound isn't a run's energy, but that of the next charge with a weakly bound carrier added.", "F₂ is taken as no richer than at 1000 K and 1 bar, and all else is at 0 K. With the Fermi level less than 1.44 eV below the conduction-band bottom its energy is below zero, so it would form until it had pushed the Fermi level back.", "HSE06 often makes so wide a gap too narrow, by a few tenths of an eV or, in the widest, by over 2 eV, so levels may lie further from one edge or both than is given, and one just inside the true gap may be missed. The edges' error also passes into the formation energies of charged states, and of those with a shallow or localised carrier."], "on_the_method": {"known_error": "This sort of defect wasn't checked systematically, but donors' levels deeper than 0.1 eV were 0.4 eV from measured ones on average, and anion vacancies' 0.6 eV; formation energies were 0.5 eV off for Schottky and Frenkel pairs, nearly all in halides, and a like calculation of neutral oxygen vacancies was 0.8 eV off."}}, "run_times": {"this_property": ["Our DFT code, r²SCAN single point (8 atoms, 64 k-points): 7 s on 4 vCPUs (Intel Xeon).", "Our DFT code, HSE06 single point (8 atoms, 64 k-points): 15 s on 16 vCPUs (AMD EPYC).", "Our DFT code, r²SCAN single point with band energies (8 atoms, 128 k-points, bands at 4 k-points): 12 s on 4 vCPUs (Intel Xeon).", "Our DFT code, r²SCAN DFPT Γ-point phonons, permittivity and Born charges with their ground state (8 atoms, 100 k-points, further k-points of its own for the field's response): 36 s on 16 vCPUs (AMD EPYC).", "pydefect, finite-size charge corrections, 6 runs: 1 to 4 s each on 4 vCPUs, summing to 12 s.", "Its runs, timed or not, include those on the perfect crystal, and any on an element, but not those behind its hull of competing phases."]}}